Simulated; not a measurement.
{"formula": "BaRh2Zn3", "space_group": "Cmcm", "property": "Bader charges", "method": {"name": "r²SCAN, with Bader's analysis of the density", "program": "our DFT code", "known_error": "In our tests on over 100 crystals, our DFT code's and VASP's mean charges of an element differed by 0.01 e in the median, and by about 0.3 e at most, in perchlorates, where our DFT code's match a calculation with all the electrons."}, "notes": ["Sites are numbered by element in the order of the structure's list, and are given only where an element's atoms differ by 0.05 e or more.", "A Bader charge is not an oxidation state: in a salt it's usually smaller, and in an alloy it also counts how the atoms share the space.", "Our own script averages the atoms' charges, and gives any maximum of the density on a bond between two like atoms of a non-metal or metalloid to those atoms.", "Electrons between the atoms, as in an electride, count as an atom's unless the density has a maximum there."], "structure": {"cell": {"a": 10.286, "b": 7.83, "c": 5.772}, "sites": [["Ba", "4c", 0, 0.1592, 0.25], ["Rh", "8e", 0.303, 0, 0], ["Zn", "4c", 0, 0.5672, 0.25], ["Zn", "8g", 0.2022, 0.7709, 0.25]], "relaxed_in": "r²SCAN", "starting_structure": "a calculated one from the Open Quantum Materials Database"}, "values": {"mean_charges_e": {"Ba": 1.24, "Rh": -0.77, "Zn": 0.1}, "charges_of_unlike_sites_e": {"Zn1": 0.16, "Zn2": 0.08}, "mean_basin_volumes_Å3": {"Ba": 26.5, "Rh": 20.9, "Zn": 15.9}}, "ground_state": {"method": "r²SCAN", "program": "our DFT code", "energy_above_hull_meV_per_atom": 0, "magnetic_order": "none"}, "run_times": {"this_property": ["Our DFT code, r²SCAN single point with Bader charges (12 atoms, 420 k-points): 19 s on 16 vCPUs (AMD EPYC)."]}}